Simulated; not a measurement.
{"formula": "Sr4Pd3Cu", "space_group": "Pmm2", "property": "plasma frequency and Fermi velocity", "method": {"name": "r²SCAN", "program": "The DFT code and BoltzTraP2 26.3.1", "known_error": "In our tests on 28 metals, its plasma frequencies missed the measured ones by 13% in the median and were mostly too high, most of all in the magnets Fe and FeSn, at 1.7 and 2.6 times the measured."}, "notes": ["BoltzTraP2 interpolated the bands from 424 irreducible k-points. The sums over the Fermi surface are at 300 K, without spin–orbit coupling. The plasma frequency is Drude's, unscreened. All electrons are taken to have one mean free path λ, which isn't calculated. Correlations that make electrons heavier are left out."], "values": {"plasma_frequency_eV": 3.51, "rms_fermi_velocity_1e5_m_per_s": 6.05, "resistivity_times_mean_free_path_1e-16_ohm_m2": 25.2, "lowest_plasma_frequency_eV": 3.15, "highest_plasma_frequency_eV": 4.02, "resistivity_times_mean_free_path_along_best_axis_1e-16_ohm_m2": 21.1, "resistivity_times_mean_free_path_along_worst_axis_1e-16_ohm_m2": 32.1}, "structure": {"cell": {"a": 4.299, "b": 4.466, "c": 11.442}, "sites": [["Sr", "1a", 0, 0, 0], ["Sr", "1b", 0, 0.5, 0.284], ["Sr", "1c", 0.5, 0, 0.5028], ["Sr", "1d", 0.5, 0.5, 0.7747], ["Pd", "1a", 0, 0, 0.7143], ["Pd", "1b", 0, 0.5, 0.5669], ["Pd", "1c", 0.5, 0, 0.1981], ["Cu", "1d", 0.5, 0.5, 0.0835]], "relaxed_in": "r²SCAN", "starting_structure": "a calculated one from the Alexandria database"}, "ground_state": {"method": "r²SCAN", "program": "dft", "energy_above_hull_meV_per_atom": 6, "magnetic_order": "none"}, "notes_on_the_results": {"notes": ["The plasma frequency is 4.02 eV along b, 3.32 along c and 3.15 along a, with a root mean square of 3.51. On their own k-mesh, these sums have 0.35 states per eV and atom at the Fermi level.", "The resistivity times λ is 21.1 × 10⁻¹⁶ Ω m² along b, 24.7 along c and 32.1 along a, with a harmonic mean of 25.2."]}, "run_times": {"this_property": ["r²SCAN single point with band energies (8 atoms, 200 k-points, bands at 72 k-points): 43 s on 4 vCPUs (AMD EPYC).", "r²SCAN single point with band energies, 4 runs (8 atoms, 200 k-points): from 17 s (bands at 180 k-points) to 40 s (bands at 424 k-points) on 16 vCPUs (AMD EPYC), summing to 2.1 min.", "BoltzTraP2, band interpolation and Boltzmann transport, 3 runs (8 atoms): from 5 s (4 bands, 180 irreducible k-points) to 8 s (4 bands, 424 irreducible k-points) on 4 vCPUs (AMD EPYC), summing to 19 s.", "Together these used 38 vCPU-minutes."]}}